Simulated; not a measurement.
{"property": "migration barrier of a dopant or an impurity", "host": "Rh", "host_structure": "fcc", "guest": "B", "defect": "interstitial B", "definition": "The highest point of the lowest path that was found on which the guest can travel without end in at least one direction, counted from the defect's lowest form (a form is a relaxed local minimum). As for diffusion in equilibrium, the path needn't pass through that form, though a guest that starts there has to get out of it first. The guest may take a host atom's site while that atom stays beside it (within 3.3 Å for the lowest form, unless the path has a lower one, and about 4.7 Å on the way). It leaves out the energy to form the defect, and any trapping at others.", "method": "Plane-wave PAW DFT in our DFT code, on the host's r²SCAN lattice, with the supercell fixed and all atoms free. Forms were relaxed from many starts and joined by climbing-image elastic bands, in r²SCAN at 420 eV, in 108 sites with 2×2×2 k-points. In all it took 8 relaxations and 5 bands in r²SCAN. r²SCAN's barrier is from single points on the deciding structures, at 520 eV with 4×4×4 k-points. It has no spin polarisation. There is no zero-point, thermal, spin–orbit or added dispersion term.", "known_errors": "r²SCAN missed 13 measured barriers of H, C, N and O in elemental metals by 0.18 eV on average (at worst 0.60 too high). No compound was checked. The search can miss a lower form or path. A second one, with other random starts and twice the effort, moved 3 of 97 barriers by over 0.1 eV. VASP, on the same structures, came within 0.02 eV of 18 r²SCAN barriers of closed-shell defects in hosts with a gap, on average, and 0.11 at worst.", "migration_barrier_eV": {"r2SCAN": 2.17}, "r2SCAN_barrier_is_for_travel": "in all three dimensions", "directions": {"about": "These are r²SCAN's as relaxed, and those by extent count from form A. Directions and planes are in the conventional cell, and stand for their equivalents, which together may span more dimensions than one path does. All but the lowest had a lighter search, and so are upper bounds.", "r2SCAN_barriers_by_extent_of_travel_eV": {"in all three dimensions": 2.15}}, "path": {"about": "Structures and energies here are r²SCAN's as relaxed, before the final single points, and energies count from form A. A letter stands for all of a form's copies by symmetry, and a hop may be taken either way. Up to five of the lowest forms are listed, with those on the path. Other atoms than those named may lie well off their sites.", "forms": {"A": {"r2SCAN_energy_eV": 0.0, "is": "B between the sites. Nearest to the guest are 6 Rh at 2.03 Å."}, "B": {"r2SCAN_energy_eV": 2.15, "is": "B between the sites. Nearest to the guest are 4 Rh at 1.90 to 1.91 Å."}}, "hops": [{"hop": 1, "between": ["A", "A"], "largest_moves": "B by 2.7 Å", "r2SCAN_energies_along_it_eV": [0.0, 0.71, 1.91, 2.15, 2.14, 1.72, 0.47, 0.0], "is_the_highest": true}], "a_sequence_of_hops_that_repeats": [1], "at_the_highest_saddle": "Nearest to the guest are 4 Rh at 1.88 to 1.97 Å."}, "r2SCAN_as_relaxed_by_sites_in_the_supercell_eV": {"108": 2.15}, "structures": {"about": "The cells are the host's r²SCAN ones. The atoms are those within 4.5 Å of the guest, in Å from it, as r²SCAN relaxed them. The saddle needn't lie beside the lowest form.", "space_group": "Fm-3m (225)", "conventional_cell_ang": [[3.8, 0.0, 0.0], [0.0, 3.8, 0.0], [0.0, 0.0, 3.8]], "supercell_ang": [[0.0, 0.0, 11.4], [11.4, 0.0, 0.0], [0.0, 11.4, 0.0]], "lowest_form": ["B 0.00 0.00 0.00", "Rh 0.00 0.00 -2.03", "Rh 0.00 2.03 0.00", "Rh 2.03 0.00 0.00", "Rh 0.00 -2.03 0.00", "Rh 0.00 0.00 2.03", "Rh -2.03 0.00 0.00", "Rh 1.92 1.92 -1.92", "Rh 1.92 -1.92 -1.92", "Rh 1.92 1.92 1.92", "Rh -1.92 1.92 -1.92", "Rh -1.92 -1.92 -1.92", "Rh 1.92 -1.92 1.92", "Rh -1.92 1.92 1.92", "Rh -1.92 -1.92 1.92", "Rh 1.92 3.81 0.00", "Rh 1.92 0.00 -3.81", "Rh 0.00 3.81 -1.92", "Rh 0.00 1.92 -3.81", "Rh 3.81 1.92 0.00", "Rh 0.00 -1.92 -3.81", "Rh 1.92 -3.81 0.00", "Rh 0.00 -3.81 -1.92", "Rh 3.81 0.00 -1.92", "Rh 0.00 3.81 1.92", "Rh 3.81 -1.92 0.00", "Rh -1.92 3.81 0.00", "Rh 3.81 0.00 1.92", "Rh -1.92 0.00 -3.81", "Rh 1.92 0.00 3.81", "Rh -1.92 -3.81 0.00", "Rh 0.00 -3.81 1.92", "Rh 0.00 1.92 3.81", "Rh -3.81 1.92 0.00", "Rh -3.81 0.00 -1.92", "Rh -3.81 -1.92 0.00", "Rh 0.00 -1.92 3.81", "Rh -3.81 0.00 1.92", "Rh -1.92 0.00 3.81"], "highest_saddle": ["B 0.00 0.00 0.00", "Rh -1.00 -1.00 -1.25", "Rh 1.25 -1.00 1.00", "Rh -1.00 1.25 1.00", "Rh 1.14 1.14 -1.14", "Rh -0.85 -2.75 0.85", "Rh -0.85 -0.85 2.75", "Rh -2.75 -0.85 0.85", "Rh 1.07 -2.76 -1.07", "Rh 1.07 1.07 2.76", "Rh -2.76 1.07 -1.07", "Rh 2.97 -0.86 -1.06", "Rh 2.97 1.06 0.86", "Rh 1.06 -0.86 -2.97", "Rh 1.06 2.97 0.86", "Rh -0.86 1.06 -2.97", "Rh -0.86 2.97 -1.06", "Rh 1.06 -2.79 2.79", "Rh -2.79 -2.79 -1.06", "Rh -2.79 1.06 2.79", "Rh 3.01 -2.81 0.84", "Rh -0.84 -2.81 -3.01", "Rh 3.01 -0.84 2.81", "Rh -2.81 -0.84 -3.01", "Rh -0.84 3.01 2.81", "Rh -2.81 3.02 0.84", "Rh 2.97 1.05 -2.97", "Rh 2.97 2.97 -1.05", "Rh 1.05 2.97 -2.97"]}, "warnings_in_any_run_including_those_set_aside": {"cutoff_below_recommended": "The cutoff of 420 eV is below the recommended 500 eV."}, "run_times": ["a stretch of the search, which is many r²SCAN relaxations and elastic bands, in our DFT code (109 atoms): 7,132 s on 16 vCPUs (AMD EPYC).", "r²SCAN single point, at the higher cutoff and on the finer mesh, in our DFT code, 2 runs (109 atoms): 347 to 573 s each on 16 vCPUs (AMD EPYC)."]}